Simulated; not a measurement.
{"formula": "TiV5Pt2", "space_group": "P-4m2", "property": "Bader charges", "method": {"name": "r²SCAN, with Bader's analysis of the density", "program": "our DFT code", "known_error": "In our tests on over 100 crystals, our DFT code's and VASP's mean charges of an element differed by 0.01 e in the median, and by about 0.3 e at most, in perchlorates, where our DFT code's match a calculation with all the electrons."}, "notes": ["Sites are numbered by element in the order of the structure's list, and are given only where an element's atoms differ by 0.05 e or more.", "A Bader charge is not an oxidation state: in a salt it's usually smaller, and in an alloy it also counts how the atoms share the space.", "Our own script averages the atoms' charges, and gives any maximum of the density on a bond between two like atoms of a non-metal or metalloid to those atoms.", "Electrons between the atoms, as in an electride, count as an atom's unless the density has a maximum there.", "The values leave out spin–orbit coupling."], "caution": "The crystal's structure or ground state is in some doubt; see the notes after the results.", "structure": {"cell": {"a": 4.813, "c": 4.846}, "sites": [["Ti", "1a", 0, 0, 0], ["V", "1d", 0, 0, 0.5], ["V", "4k", 0.2504, 0.5, 0.2552], ["Pt", "2g", 0, 0.5, 0.7541]], "relaxed_in": "r²SCAN", "starting_structure": "a calculated one from the Open Quantum Materials Database"}, "values": {"mean_charges_e": {"Ti": 1.21, "V": 0.71, "Pt": -2.38}, "charges_of_unlike_sites_e": {"V1": 0.63, "V2": 0.73}, "mean_basin_volumes_Å3": {"Ti": 9.8, "V": 11.2, "Pt": 23.2}}, "ground_state": {"method": "r²SCAN", "program": "our DFT code", "energy_above_hull_meV_per_atom": 16, "magnetic_order": "antiferromagnetic", "kind_of_order_is_decided_in_this_method": false}, "notes_on_the_results": {"notes": ["The remaining notes are on the crystal's structure and ground state.", "The magnetic order is undecided, since the lowest states are too close to rank with confidence. DFT often gives a metal weak moments that the real one lacks, so this one's may not be real."]}, "run_times": {"this_property": ["Our DFT code, r²SCAN single point with Bader charges (16 atoms, 400 k-points, spin-polarised): 68 s on 16 vCPUs (AMD EPYC)."]}}